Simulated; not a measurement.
{"formula": "Ba3Zn2Sn3", "space_group": "Cmcm", "property": "relaxed structure and formation energy", "method": {"name": "r²SCAN", "program": "dft", "known_error": "On alloys and other crystals with few anions or none in our tests, it missed measured formation enthalpies by 0.05 eV per atom and volumes by 1.5% on average. Its competing phases and elements may have used any of our builds. Put on one zero, their energies agreed within 0.13 meV per atom in nine of ten, but about one magnetic run in fifty ended in another state."}, "notes": ["The values with spin–orbit coupling rest on a further run, with no atom moved. All the others leave it out.", "The hull is built from a list of measured and predicted phases of these elements, in the same method. Most of those were relaxed by a learned potential and then loosely by DFT, which in a few left the potential's cell as it was.", "The states at the Fermi level are averaged over about 0.1 eV.", "A label such as Ba1 counts that element's sites, in the structure's order.", "The formation energy is relative to bcc Ba, hcp Zn and grey Sn.", "Our list of phases has no other structure of this formula, so none was compared.", "r²SCAN puts grey tin, the reference for Sn, about 0.1 eV per atom too far below white tin, the metal (against the real difference in Mehl et al., arXiv:2010.07168). So a metal's formation energy can be about 0.1 eV too high for each Sn atom, as our fit to measured intermetallics also finds, with a wide scatter. That changes its energy above the hull only where elemental Sn is a competing phase."], "values": {"formation_energy_eV_per_atom": -0.63, "energy_above_hull_meV_per_atom": 59, "cohesive_energy_eV_per_atom": 2.98, "band_gap_eV": 0.0, "states_at_fermi_level_per_eV_per_atom": 0.03, "unenhanced_sommerfeld_coefficient_mJ_per_K2_per_mol_of_atoms": 0.07, "density_g_per_cm3": 5.9, "volume_Å3_per_atom": 31.63, "magnetic_order": "none", "formation_energy_with_spin_orbit_eV_per_atom": -0.631, "band_gap_with_spin_orbit_eV": 0.0, "states_at_fermi_level_with_spin_orbit_per_eV_per_atom": 0.03, "dimensions_of_bonding": 3, "is_polar": false, "nearest_neighbours_Å": {"Zn–Sn": 2.85, "Ba–Sn": 3.45, "Ba–Zn": 3.46}, "neighbours": {"Ba1": "5 Sn (2 at 3.45, 2 at 3.60 and 1 at 3.62 Å), 4 Zn at 3.81 Å and 6 Ba (2 at 4.12 and 4 at 4.31 Å)", "Ba2": "4 Zn (2 at 3.46, 1 at 3.60 and 1 at 3.63 Å), 7 Sn at 3.49 to 3.85 Å and 4 Ba (1 at 4.12, 1 at 4.28 and 2 at 4.31 Å)", "Zn": "4 Sn (1 at 2.85, 1 at 2.94 and 2 at 2.97 Å) and 6 Ba at 3.46 to 3.81 Å", "Sn1": "2 Zn at 2.85 Å (130° apart) and 7 Ba (2 at 3.45, 1 at 3.62 and 4 at 3.66 Å)", "Sn2": "3 Zn (1 at 2.94 and 2 at 2.97 Å), 1 Sn at 3.01 Å and 6 Ba at 3.49 to 3.85 Å"}, "lowest_mixture_of_other_formulas": [{"formula": "BaZnSn", "space_group": "P6_3/mmc", "share_of_atoms": 0.75, "formation_energy_eV_per_atom": -0.636, "structure_is_from": "the Materials Project"}, {"formula": "BaSn", "space_group": "Cmcm", "share_of_atoms": 0.25, "formation_energy_eV_per_atom": -0.846, "structure_is_from": "the Materials Project"}], "energy_above_that_mixture_meV_per_atom": 59}, "structure": {"cell": {"a": 5.161, "b": 11.826, "c": 16.581}, "sites": [["Ba", "4c", 0, 0.1158, 0.25], ["Ba", "8f", 0, 0.4019, 0.1084], ["Zn", "8f", 0, 0.2918, 0.5944], ["Sn", "4c", 0, 0.8099, 0.25], ["Sn", "8f", 0, 0.1185, 0.033]], "relaxed_in": "r²SCAN", "before_relaxation": {"source": "a guess, made by putting other elements into a known structure and scaling its cell", "space_group": "Cmcm", "cell": {"a": 5.196, "b": 11.893, "c": 16.758}, "sites": [["Ba", "4c", 0, 0.1238, 0.25], ["Ba", "8f", 0, 0.3981, 0.1072], ["Zn", "8f", 0, 0.3022, 0.6], ["Sn", "4c", 0, 0.8263, 0.25], ["Sn", "8f", 0, 0.1144, 0.0321]]}}, "notes_on_the_results": {"notes": ["DFT reaches this structure both by itself and after a learned potential has taken the relaxation's first steps. No distortion of lower symmetry was looked for, except any that an order of spins or orbitals brings, so the crystal may be unstable against one.", "No moments survive from a start with parallel spins.", "It has no gap, as the valence and conduction bands overlap, by at least 0.30 eV.", "With spin–orbit coupling it has no gap, as the valence and conduction bands overlap by at least 0.29 eV. Without it there is none, as they overlap by at least 0.30 eV. The two overlaps come from different k-points, so a change in them needn't all be the coupling's."]}, "run_times": {"relaxation_and_ground_state": ["The learned potential PET-MAD, first guess at the structure, which DFT may not use (16 atoms): 20 s on 4 vCPUs (AMD EPYC).", "r²SCAN single point, 3 runs (16 atoms): from 24 s (80 k-points, light settings) to 35 s (24 k-points, spin-polarised) on 4 vCPUs (Intel Xeon), summing to 92 s.", "r²SCAN single point, 2 runs (16 atoms): 20 s (225 k-points) and 25 s (80 k-points, spin-polarised, light settings) on 16 vCPUs (Intel Xeon).", "r²SCAN relaxation, 2 runs (16 atoms): 14 s (40 k-points, 5 steps) and 41 s (96 k-points, 7 steps) on 16 vCPUs (Intel Xeon).", "r²SCAN single point with band energies, 3 runs (16 atoms, 96 k-points): from 13 s (bands at 13 k-points) to 35 s (bands at 112 k-points) on 16 vCPUs (Intel Xeon), summing to 72 s.", "r²SCAN single point with density of states (16 atoms, 54 k-points, 432-point k-mesh for the density of states): 33 s on 16 vCPUs (Intel Xeon).", "r²SCAN+SOC single point with density of states (16 atoms, 54 k-points, 432-point k-mesh for the density of states): 97 s on 16 vCPUs (Intel Xeon).", "r²SCAN+SOC single point with band energies (16 atoms, 54 k-points, bands at 14 k-points): 50 s on 16 vCPUs (Intel Xeon).", "Together these used 1.7 vCPU-hours."]}}